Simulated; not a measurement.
{"formula": "ScPd2Ge", "space_group": "Cmcm", "property": "plasma frequency and Fermi velocity", "method": {"name": "r²SCAN", "program": "The DFT code and BoltzTraP2 26.3.1", "known_error": "In our tests on 28 metals, its plasma frequencies missed the measured ones by 13% in the median and were mostly too high, most of all in the magnets Fe and FeSn, at 1.7 and 2.6 times the measured."}, "notes": ["BoltzTraP2 interpolated the bands from 283 irreducible k-points. The sums over the Fermi surface are at 300 K, without spin–orbit coupling. The plasma frequency is Drude's, unscreened. All electrons are taken to have one mean free path λ, which isn't calculated. Correlations that make electrons heavier are left out."], "structure": {"cell": {"a": 3.644, "b": 10.125, "c": 7.187}, "sites": [["Sc", "4c", 0, 0.0417, 0.25], ["Pd", "8f", 0, 0.3656, 0.0529], ["Ge", "4c", 0, 0.76, 0.25]], "relaxed_in": "r²SCAN", "starting_structure": "a calculated one from the Alexandria database"}, "values": {"plasma_frequency_eV": 3.76, "rms_fermi_velocity_1e5_m_per_s": 4.69, "resistivity_times_mean_free_path_1e-16_ohm_m2": 18.3, "lowest_plasma_frequency_eV": 2.61, "highest_plasma_frequency_eV": 5.15, "resistivity_times_mean_free_path_along_best_axis_1e-16_ohm_m2": 10.7, "resistivity_times_mean_free_path_along_worst_axis_1e-16_ohm_m2": 35.0}, "ground_state": {"method": "r²SCAN", "program": "dft", "energy_above_hull_meV_per_atom": 28, "magnetic_order": "none"}, "notes_on_the_results": {"notes": ["The plasma frequency is 5.15 eV along a, 3.02 along c and 2.61 along b, with a root mean square of 3.76. On their own k-mesh, these sums have 0.41 states per eV and atom at the Fermi level.", "The resistivity times λ is 10.7 × 10⁻¹⁶ Ω m² along a, 24.0 along c and 35.0 along b, with a harmonic mean of 18.3."]}, "run_times": {"this_property": ["r²SCAN single point with band energies (8 atoms, 384 k-points, bands at 120 k-points): 21 s on 4 vCPUs (AMD EPYC).", "r²SCAN single point with band energies, 2 runs (8 atoms, 384 k-points): 12 s (bands at 283 k-points) and 15 s (bands at 320 k-points) on 16 vCPUs (AMD EPYC).", "BoltzTraP2, band interpolation and Boltzmann transport, 2 runs (8 atoms, 5 bands): 6 s (120 irreducible k-points) and 6 s (283 irreducible k-points) on 4 vCPUs (AMD EPYC).", "Together these used 9.4 vCPU-minutes."]}}